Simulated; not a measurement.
{"formula": "SrCl2", "space_group": "Fm-3m", "property": "the volume at which its energy is least, and the bulk modulus", "method": {"name": "AFQMC on the volume, starting from the crystal as relaxed in r²SCAN+rVV10", "program": "Our DFT code; VASP 6.6.1", "by_quantity": ["bulk modulus: AFQMC, under hydrostatic pressure; in a supercell of 6 atoms, carried to the infinite crystal by the RPA", "volume: AFQMC; in a supercell of 6 atoms, carried to the infinite crystal by the RPA"], "in_general": "Auxiliary-field quantum Monte Carlo (AFQMC), without a constraint, in a supercell of up to 168 electrons, carried to the infinite crystal by Hartree–Fock and the random-phase approximation (RPA). It takes three volumes, without vibrations. For twelve simple crystals its volumes lay 0.9% above the measurements in Goldzak et al. (2022) on average, and r²SCAN's 1.2%. Its bulk moduli missed by 2% (at most 8%), and r²SCAN's by 3%. Our DFT code does the random walk, with harder atomic datasets than a ground state's, at their own cutoff. VASP gives Hartree–Fock and the RPA. Our own scripts choose the supercells, extrapolate in the basis and the k-mesh, and add the parts.", "caveats": ["Our DFT code calculated the energy by auxiliary-field quantum Monte Carlo (AFQMC) at 25.31, 27.97 and 30.91 Å³ per atom, in a supercell of 6 atoms at one k-point, with a basis made from PBEsol's orbitals. VASP carried it to the infinite crystal by the random-phase approximation (RPA) on Hartree–Fock orbitals.", "The errors are judged from the walk's noise, and from our tests on other crystals against measurements and in larger supercells."]}, "notes": ["Our DFT code calculated the energy by auxiliary-field quantum Monte Carlo (AFQMC) at 25.31, 27.97 and 30.91 Å³ per atom, in a supercell of 6 atoms at one k-point, with a basis made from PBEsol's orbitals. VASP carried it to the infinite crystal by the random-phase approximation (RPA) on Hartree–Fock orbitals.", "The errors are judged from the walk's noise, and from our tests on other crystals against measurements and in larger supercells. The curve's shape is r²SCAN+rVV10's: the volume takes only its slope from AFQMC, and the bulk modulus its curvature too."], "structure": {"cell": {"a": 6.95}, "sites": [["Sr", "4a", 0, 0, 0], ["Cl", "8c", 0.25, 0.25, 0.25]], "relaxed_in": "r²SCAN+rVV10", "starting_structure": "a measured one from the Crystallography Open Database"}, "values": {"volume_by_AFQMC_in_Å³_per_atom": 27.88, "correction_by_AFQMC_to_the_volume_in_%": -0.3, "bulk_modulus_by_AFQMC_in_GPa": 37}, "notes_on_the_results": {"notes": ["Volume by AFQMC: 27.88 ± 0.44 Å³ per atom, with the atoms at rest, which is 0.3% smaller than r²SCAN+rVV10's 27.97. That makes a = 6.942 ± 0.036 Å. The difference is no more than the error, so it doesn't settle which volume is the larger.", "Bulk modulus by AFQMC: 37 ± 4 GPa, at that volume. On the same path r²SCAN+rVV10 gives 40 GPa, at its own volume.", "From the smallest volume to the largest, AFQMC's energy changes by −1 meV per atom, and r²SCAN+rVV10's by −7. Of AFQMC's, Hartree–Fock gives −169, the RPA's correlation 150 and the walk 18.", "Found in the same way, and set against r²SCAN+rVV10's, the volume with Hartree–Fock alone is far over 5% larger, and with the RPA on Hartree–Fock orbitals it is about 1% larger."], "on_the_method": {"uncertainty_of_the_calculation": {"bulk modulus": "4.0 GPa", "volume": "0.44 Å³ per atom"}}}, "run_times": {"this_calculation": ["Our DFT code, PBEsol ground state (3 atoms, 36 k-points): 1 s on 4 vCPUs (Intel Xeon).", "Our DFT code, r²SCAN+rVV10 relaxation in a fixed cell, 3 runs (3 atoms, 432 k-points, 1 step): 4 to 5 s each on 4 vCPUs (Intel Xeon), summing to 14 s.", "Our DFT code, free-projection AFQMC energy with its PBEsol orbitals, 3 runs (6 atoms, 1 k-point, 44 correlated electrons, 143 orbitals): from 3.9 min (statistical error of 0.8 meV per atom) to 7.7 min (statistical error of 0.7 meV per atom) on 16 vCPUs (Intel Xeon), summing to 17 min."]}}